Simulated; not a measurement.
{"formula": "C13H14N2O6S", "space_group": "P-1", "property": "band gap", "method": {"name": "HSE06, without phonons or spin–orbit coupling, but for the values that name the coupling", "program": "dft", "known_error": "In our tests on crystals of molecules or rare-gas atoms, HSE06's gap was 2 to 4.6 eV narrower than our G₀W₀'s and 3.8 narrower than one measured band gap, though 0.3 above one edge of absorption."}, "notes": ["Coordinates of k are in the reciprocal axes of the conventional cell."], "structure": {"cell": {"a": 6.996, "b": 9.077, "c": 10.402, "alpha": 84.12, "beta": 81.83, "gamma": 77.63}, "sites": [["C", "2i", 0.0067, 0.3561, 0.4688], ["C", "2i", 0.057, 0.2006, 0.7739], ["C", "2i", 0.0608, 0.3439, 0.8058], ["C", "2i", 0.1741, 0.5541, 0.4906], ["C", "2i", 0.181, 0.4082, 0.4586], ["C", "2i", 0.2303, 0.1062, 0.7223], ["C", "2i", 0.2381, 0.3949, 0.7866], ["C", "2i", 0.3011, 0.0439, 0.0476], ["C", "2i", 0.3692, 0.9045, 0.9956], ["C", "2i", 0.4033, 0.941, 0.3513], ["C", "2i", 0.4112, 0.3017, 0.7367], ["C", "2i", 0.41, 0.1571, 0.7036], ["C", "2i", 0.4327, 0.1376, 0.0513], ["H", "2i", 0.0408, 0.793, 0.6526], ["H", "2i", 0.0739, 0.5842, 0.1539], ["H", "2i", 0.0801, 0.8389, 0.2166], ["H", "2i", 0.0749, 0.8516, 0.4947], ["H", "2i", 0.1593, 0.143, 0.4222], ["H", "2i", 0.1469, 0.0795, 0.0851], ["H", "2i", 0.2123, 0.2985, 0.1405], ["H", "2i", 0.2698, 0.8288, 0.9918], ["H", "2i", 0.3208, 0.3358, 0.4274], ["H", "2i", 0.3078, 0.5977, 0.485], ["H", "2i", 0.3617, 0.9192, 0.6618], ["H", "2i", 0.3728, 0.3747, 0.0376], ["H", "2i", 0.4409, 0.2972, 0.1796], ["H", "2i", 0.4502, 0.6602, 0.2785], ["O", "2i", 0.0465, 0.6702, 0.8214], ["O", "2i", 0.2213, 0.9686, 0.6914], ["O", "2i", 0.2506, 0.8874, 0.3758], ["O", "2i", 0.2988, 0.5592, 0.9615], ["O", "2i", 0.3937, 0.6338, 0.7345], ["O", "2i", 0.4083, 0.0777, 0.3685], ["N", "2i", 0.0133, 0.2034, 0.435], ["N", "2i", 0.3607, 0.2838, 0.106], ["S", "2i", 0.2446, 0.5768, 0.8285]], "relaxed_in": "r²SCAN+rVV10", "starting_structure": "a measured one from the Crystallography Open Database"}, "values": {"band_gap_eV": 4.35, "gap_type": "indirect", "valence_top_at": "zone-boundary point k = (0.5, 0, 0.5)", "conduction_bottom_at": "zone-boundary point k = (0.5, 0.5, 0)", "least_direct_gap_eV": 4.4, "least_direct_gap_at": "zone-boundary point k = (0.5, 0.5, 0)", "band_gap_with_spin_orbit_eV": 4.35}, "ground_state": {"method": "r²SCAN+rVV10", "program": "dft", "energy_above_hull_meV_per_atom": 169, "band_gap_eV": 3.52, "magnetic_order": "none"}, "notes_on_the_results": {"notes": ["Spin–orbit coupling doesn't change the gap in r²SCAN on this structure, and so is taken not to change HSE06's."]}, "run_times": {"this_property": ["HSE06 single point with band energies (72 atoms, 12 k-points, bands at 7 k-points): 33 s on 32 vCPUs (Intel Xeon).", "r²SCAN single point, 2 runs (72 atoms): 15 s (18 k-points) and 27 s (72 k-points) on 16 vCPUs (Intel Xeon).", "r²SCAN single point with band energies, 3 runs (72 atoms, 18 k-points): from 22 s (bands at 15 k-points) to 39 s (bands at 96 k-points) on 16 vCPUs (Intel Xeon), summing to 91 s.", "r²SCAN+SOC single point with band energies (72 atoms, 18 k-points, with a search for the band edges over many further k-points): 38 s on 16 vCPUs (Intel Xeon).", "Together these used 63 vCPU-minutes.", "Of these, the runs added for a study of the band edges with spin–orbit coupling (methods run: r²SCAN, r²SCAN+SOC) used 46 vCPU-minutes.", "A calculation may also rest on runs that weren't added for it."]}}